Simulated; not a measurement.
{"formula": "NpBr3", "space_group": "P6_3/m", "property": "relaxed structure and formation energy", "method": {"name": "r²SCAN+U (U = 1 eV on Np)", "program": "dft", "known_error": "On 18 oxides and halides of Np and Pu in our tests, each left out of the fit of its elements' energies, it missed measured formation enthalpies by 0.04 eV per atom on average, but, partly against estimated enthalpies, it put some halides 0.05 to 0.27 too low."}, "notes": ["A learned potential took the relaxation's first steps, and DFT finished it. No distortion of lower symmetry was looked for, except any that an order of spins or orbitals brings, so the crystal may be unstable against one.", "The values with spin–orbit coupling rest on a further run, with no atom moved and the spins started along c. All the others leave it out.", "The hull is built from a list of measured and predicted phases of these elements, in the same method. Most of those were relaxed by a learned potential and then loosely by DFT, which in a few left the potential's cell as it was.", "The energies of the metals with a U, and of O₂, F₂ and Cl₂, each have a shift that is fitted to measured formation enthalpies.", "In our tests on halides, partly against estimated enthalpies, the method favoured trivalent Np too much, by up to 0.25 eV per atom, which bears on the energy above the hull.", "The formation energy is relative to Np's fitted energy and solid Br₂.", "The moments on neptunium are the spins alone, without the orbital moment, which opposes the spin and is usually as large or larger. The real moments on neptunium, and their order, may be quite different, or they may vanish.", "Neptunium has no stable isotope, so this crystal is radioactive.", "The formation energy isn't corrected for spin–orbit coupling.", "In our tests on NpO₂ and PuO₂, the gap in r²SCAN+U was 0.9 to 1.4 eV too narrow (against the measured gaps in McCleskey et al., J. Appl. Phys. 113, 013515, 2013).", "With spin–orbit coupling a gap in r²SCAN+U is usually too narrow, so it needn't be nearer the real one than the gap without.", "r²SCAN+U can choose the wrong magnetic order, or give one to a crystal that really has none."], "caution": "Some of these results are doubtful; see the notes after them.", "values": {"formation_energy_eV_per_atom": -1.975, "energy_above_hull_meV_per_atom": 0, "band_gap_eV": 2.59, "gap_is_direct": false, "least_direct_gap_eV": 2.67, "density_g_per_cm3": 6.42, "volume_Å3_per_atom": 30.82, "magnetic_order": "ferromagnetic", "kind_of_order_is_decided_in_this_method": true, "net_moment_μB_per_formula_unit": 4.0, "band_gap_with_spin_orbit_eV": 2.43, "dimensions_of_bonding": 3, "is_polar": false, "nearest_neighbours_Å": {"Np–Br": 3.06}, "neighbours": {"Np": "9 Br (6 at 3.06 and 3 at 3.17 Å) [NpBr₉ tricapped trigonal prism]", "Br": "3 Np (2 at 3.06 and 1 at 3.17 Å)"}, "lowest_mixture_of_other_formulas": [{"formula": "Np2Br5", "space_group": "P2_1/m", "share_of_atoms": 0.583, "formation_energy_eV_per_atom": -1.879, "structure_is_by_analogy": true}, {"formula": "NpBr4", "space_group": "C2/m", "share_of_atoms": 0.417, "formation_energy_eV_per_atom": -1.583, "structure_is_by_analogy": true}], "energy_above_that_mixture_meV_per_atom": -220}, "measured": ["Measured at an unlisted temperature: a = 7.917 Å and c = 4.382 Å (Nat. Nucl. Energy Ser. Div. Iv. Sec. B 14, 1473, 1949; COD 1536873). The relaxed volume is 3.7% larger. In the measured cell, the relaxed fractional coordinates put every atom within 0.10 Å of its measured place.", "Measurements find no magnetic order, down to 2.7 K, from the magnetic susceptibility (Jones et al., The Journal of Chemical Physics, 1974).", "Measured: density 6.62 g/cm³ (α, hexagonal).", "Measured: formation enthalpy -725 kJ/mol (hexagonal, 298 K).", "Measured: volume 29.73 Å³/atom (diffraction)."], "structure": {"cell": {"a": 8.017, "c": 4.43}, "sites": [["Np", "2c", "1/3", "2/3", 0.25], ["Br", "6h", 0.3881, 0.0866, 0.25]], "relaxed_in": "r²SCAN+U (U = 1 eV on Np)", "before_relaxation": {"source": "a measured one from the Crystallography Open Database", "space_group": "P6_3/m", "cell": {"a": 7.917, "c": 4.382}, "sites": [["Np", "2c", "1/3", "2/3", 0.25], ["Br", "6h", 0.375, 0.083, 0.25]]}}, "notes_on_the_results": {"notes": ["Through its 9 Br, Np shares faces with 2 Np, and edges with 6 Np.", "Another structure of this formula, one from the Materials Project in space group Cmcm, lies 5 meV per atom above the crystal, which counts as a tie, and its volume is about 3% larger.", "The relaxed crystal is itself among the listed phases, one from the Materials Project, and the Materials Project or the COD lists a sample in its space group.", "An order of the f orbitals shifts atoms by up to 0.02 Å, which is averaged out in the structure that is given. Before that averaging, Np has 9 Br (3 at 3.05, 3 at 3.08 and 3 at 3.17 Å).", "Occupations of the f shells' natural orbitals, out of 1 for each spin, with U = 1 eV on Np: Np, majority 1.00 × 4, 0.03 × 3 and minority 0.02 × 5, 0.01 × 2. These 5f orbitals are found without spin–orbit coupling, which would mix them, so the real states are combinations of them.", "The electrons with a U may settle in several states, and this is the lowest that a search found in this cell. The orbitals with a U have less symmetry than the starting structure, and the atoms were free to follow.", "The band gap is indirect, from K to Γ. Both edges of the gap belong to the majority spin. The least direct gap within one spin lies at M."]}, "run_times": {"relaxation_and_ground_state": ["r²SCAN+U single point, 10 runs (spin-polarised): from 20 s (8 atoms, 45 k-points, light settings) to 53 s (8 atoms, 45 k-points) on 4 vCPUs (AMD EPYC), summing to 5.5 min.", "r²SCAN+U single point, 2 runs (16 atoms, 40 k-points, spin-polarised, light settings): 32 to 35 s each on 16 vCPUs (AMD EPYC).", "r²SCAN+U search for the lowest filling of the orbitals, 3 runs (8 atoms, 16 k-points, spin-polarised, light settings): 14 to 49 s each on 4 vCPUs (AMD EPYC), summing to 89 s.", "r²SCAN+U relaxation, 3 runs (8 atoms, spin-polarised): from 53 s (45 k-points, 2 steps) to 2.1 min (54 k-points, 7 steps) on 4 vCPUs (AMD EPYC), summing to 4.4 min.", "r²SCAN+U relaxation, 3 runs (spin-polarised, 2 steps): from 50 s (8 atoms, 225 k-points) to 6.2 min (16 atoms, 162 k-points) on 16 vCPUs (AMD EPYC), summing to 8.3 min.", "r²SCAN+U single point with band energies, 2 runs (8 atoms, 324 k-points, spin-polarised): 54 s (bands at 59 k-points) and 63 s (bands at 28 k-points) on 16 vCPUs (AMD EPYC).", "r²SCAN+U single point with band energies (8 atoms, 45 k-points, bands at 13 k-points, spin-polarised): 36 s on 4 vCPUs (AMD EPYC).", "r²SCAN+U+SOC single point with band energies, 2 runs (8 atoms, 45 k-points): 53 s (bands at 13 k-points) and 3.7 min (with a search for the band edges over many further k-points) on 16 vCPUs (AMD EPYC).", "Together these used 5.1 vCPU-hours."]}}